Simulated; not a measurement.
{"formula": "Ba5Re3O15F", "space_group": "P6_3cm", "property": "relaxed structure and formation energy", "method": {"name": "r²SCAN", "program": "dft", "known_error": "On oxides and halides in our tests, it missed measured formation enthalpies by 0.07 eV per atom and volumes by 1% on average. Its competing phases and elements may have used any of our builds. Put on one zero, their energies agreed within 0.13 meV per atom in nine of ten, but about one magnetic run in fifty ended in another state."}, "notes": ["A learned potential took the relaxation's first steps, and DFT finished it. No distortion of lower symmetry was looked for, except any that an order of spins or orbitals brings, so the crystal may be unstable against one.", "The values with spin–orbit coupling rest on a further run, with no atom moved. All the others leave it out.", "The hull is built from a list of measured and predicted phases of these elements, in the same method. Most of those were relaxed by a learned potential and then loosely by DFT, which in a few left the potential's cell as it was.", "In our tests the cohesive energies of 22 transition metals missed by 0.4 eV per atom on average, and a compound carries its elements' errors in proportion.", "A label such as Ba1 counts that element's sites, in the structure's order.", "The formation energy is relative to bcc Ba, hcp Re, O₂ molecules and F₂ molecules.", "Our list of phases has no other structure of this formula, so none was compared.", "The gap in r²SCAN is typically 20 to 30% too narrow, by our tests."], "structure": {"cell": {"a": 10.823, "c": 7.925}, "sites": [["Ba", "4b", "1/3", "2/3", 0], ["Ba", "6c", 0.255, 0, 0.2382], ["Re", "6c", 0.389, 0, 0.7946], ["O", "6c", 0.2899, 0, 0.6212], ["O", "12d", 0.132, 0.5558, 0.2544], ["O", "12d", 0.1324, 0.3867, 0.9355], ["F", "2a", 0, 0, 0.261]], "relaxed_in": "r²SCAN", "before_relaxation": {"source": "a calculated one from the Open Quantum Materials Database", "space_group": "P6_3cm", "cell": {"a": 10.79, "c": 7.833}, "sites": [["Ba", "4b", "1/3", "2/3", 0], ["Ba", "6c", 0.2523, 0, 0.2406], ["Re", "6c", 0.3894, 0, 0.7929], ["O", "6c", 0.2878, 0, 0.6157], ["O", "12d", 0.1334, 0.5538, 0.2523], ["O", "12d", 0.1341, 0.3865, 0.9374], ["F", "2a", 0, 0, 0.2678]]}}, "values": {"formation_energy_eV_per_atom": -2.639, "energy_above_hull_meV_per_atom": 0, "cohesive_energy_eV_per_atom": 5.82, "band_gap_eV": 3.01, "gap_is_direct": false, "least_direct_gap_eV": 3.06, "density_g_per_cm3": 6.21, "volume_Å3_per_atom": 16.75, "magnetic_order": "none", "formation_energy_with_spin_orbit_eV_per_atom": -2.63, "band_gap_with_spin_orbit_eV": 2.98, "least_direct_gap_with_spin_orbit_eV": 3.03, "dimensions_of_bonding": 3, "is_polar": true, "nearest_neighbours_Å": {"Re–O": 1.74, "Ba–O": 2.71, "Ba–F": 2.77}, "neighbours": {"Ba1": "9 O (3 at 2.71, 3 at 2.75 and 3 at 2.76 Å)", "Ba2": "1 F at 2.77 Å and 9 O at 2.79 to 3.11 Å", "Re": "5 O (1 at 1.74 and 4 at 1.83 Å) [ReO₅ square pyramid]", "O1 and O3": "1 Re at 1.74 to 1.83 Å and 3 Ba at 2.75 to 3.11 Å", "O2": "1 Re at 1.83 Å and 3 Ba (1 at 2.71, 1 at 2.76 and 1 at 2.83 Å)", "F": "3 Ba at 2.77 Å"}, "shortest_distances_of_other_pairs_Å": {"Ba–Re": 3.72, "Ba–Ba": 3.96}, "lowest_mixture_of_other_formulas": [{"formula": "Ba16Re6O37", "space_group": "C2/m", "share_of_atoms": 0.567, "formation_energy_eV_per_atom": -2.635, "structure_is_from": "the Materials Project"}, {"formula": "BaRe2O8", "space_group": "P31m", "share_of_atoms": 0.37, "formation_energy_eV_per_atom": -2.205, "structure_is_by_analogy": true}, {"formula": "BaF2", "space_group": "Fm-3m", "share_of_atoms": 0.062, "formation_energy_eV_per_atom": -4.183, "structure_is_from": "the Materials Project"}], "energy_above_that_mixture_meV_per_atom": -66}, "notes_on_the_results": {"notes": ["Through its 9 O, Ba1 shares faces with 2 Ba, edges with 6 Ba and 3 Re, and corners with 3 Re. Through its 9 O and 1 F, Ba2 shares edges with 10 Ba and 4 Re, and a corner with 1 Re. Through its 5 O, Re shares edges with 6 Ba, and corners with 3 Ba.", "The relaxed crystal is itself among the listed phases, one from OQMD.", "No moments survive from a start with parallel spins.", "The band gap is indirect, from K to Γ. The least direct gap lies at K."]}, "run_times": {"relaxation_and_ground_state": ["The learned potential PET-MAD, first guess at the structure, which DFT may not use (48 atoms): 18 s on 4 vCPUs (AMD EPYC).", "r²SCAN single point, 2 runs (48 atoms): 26 s (3×3×3 k-mesh, spin-polarised) and 28 s (80 k-points) on 16 vCPUs (AMD EPYC).", "r²SCAN single point (48 atoms, 12 k-points): 21 s on 4 vCPUs (AMD EPYC).", "r²SCAN relaxation (48 atoms, 3×3×3 k-mesh, 5 steps): 20 s on 16 vCPUs (AMD EPYC).", "r²SCAN single point with band energies, 3 runs (48 atoms, 3×3×3 k-mesh): from 13 s (bands at 8 k-points) to 30 s (bands at 24 k-points) on 16 vCPUs (AMD EPYC), summing to 64 s.", "r²SCAN+SOC single point with band energies (48 atoms, 12 k-points, bands at 10 k-points): 56 s on 16 vCPUs (AMD EPYC).", "Together these used 54 vCPU-minutes."]}}